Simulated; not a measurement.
{"formula": "Zr2Co2Al", "space_group": "P4/mbm", "property": "magnetic ordering temperature, exchange couplings and magnons", "method": {"name": "r²SCAN linear response, with a classical Monte Carlo", "program": "The DFT code and UppASD 6.0.2"}, "notes": ["The spins are turned slightly, with all the electrons free to relax, and the energy is mapped on E = −Σ J e·e over pairs of unit vectors, so a positive J favours parallel spins.", "The model leaves out anisotropy, which can hold a collinear order against a small gain.", "The Curie–Weiss temperature is much rougher than an ordering temperature, and can have the wrong sign where couplings compete.", "A coupling's neighbours are the number of such pairs that an atom of its first site has, on average.", "The remaining notes are on the crystal's structure and ground state.", "r²SCAN puts the magnetic metals Cr, Fe and Co too low in energy beside many of their compounds, so one that has been made can seem unstable, most of all where that element is among its competing phases.", "r²SCAN can give a metal moments that are too large, or that the real one lacks, and can choose the wrong order."], "caution": "Some of these results are doubtful; see the notes after them.", "values": {"neel_temperature_K": 350, "mean_field_temperature_K": 683, "curie_weiss_temperature_K": 298, "model_keeps_the_order": false, "magnon_bandwidth_meV": null, "mean_spins_with_what_they_induce_μB": {"Co": 0.92}, "chief_couplings": [{"pair": "Co–Co", "distance_Å": 2.37, "neighbours": 1, "spins": "parallel", "J_meV": 85.8}, {"pair": "Co–Co", "distance_Å": 3.32, "neighbours": 2, "spins": "parallel", "J_meV": 23.6}, {"pair": "Co–Co", "distance_Å": 3.97, "neighbours": 4, "spins": "opposed", "J_meV": -7.5}, {"pair": "Co–Co", "distance_Å": 4.08, "neighbours": 2, "spins": "parallel", "J_meV": -7.8}, {"pair": "Co–Co", "distance_Å": 5.18, "neighbours": 8, "spins": "opposed", "J_meV": -4.5}, {"pair": "Co–Co", "distance_Å": 6.65, "neighbours": 2, "spins": "parallel", "J_meV": 7.2}]}, "structure": {"cell": {"a": 7.031, "c": 3.324}, "sites": [["Zr", "4g", 0.1792, 0.6792, 0], ["Co", "4h", 0.3808, 0.8808, 0.5], ["Al", "2b", 0, 0, 0.5]], "relaxed_in": "r²SCAN", "starting_structure": "a calculated one from the Alexandria database"}, "ground_state": {"method": "r²SCAN", "program": "dft", "energy_above_hull_meV_per_atom": 81, "magnetic_order": "antiferromagnetic"}, "notes_on_the_results": {"notes": ["In this calculation it is a metal.", "All of one atom's couplings add up to: Co +175 meV. In such a sum each counts as positive where it favours this order. The model fades them out between 12 and 24 Å, and each sum is of the faded ones, though the chief couplings are given whole. In the model, parallel spins lie 49 meV per spin above this order, with the structure held.", "Cooled in UppASD, the model ends in a spiral or canted state, 0.85 meV per spin below this order. That gain is 1.0% of the cooled state's energy. In that state the Co–Co pairs at 3.97 Å that are opposed in this order have a mean cosine of −0.86, and the Co–Co pairs at 5.18 Å that are opposed in this order have a mean cosine of −0.86.", "In a classical Monte Carlo (UppASD) the cooled state orders at 350 K, against 683 K in mean field. That state isn't the collinear order that was calculated, but is nearly level with it and has no net moment either, so its temperatures are taken for the crystal's. Moments this small change their size as they turn, which the model leaves out, so the temperatures may be wrong by a factor of two or more.", "The response is on a k-mesh of 500 points, with a smearing of 0.1 eV.", "A metal's distant couplings converge slowly. In our test on 142 metals of up to 16 atoms, by the force theorem, a k-mesh 1.5 times as fine, with the couplings faded out by 36 Å, changed the mean-field temperature by a median 1%. It changed those stiffnesses and magnon speeds that we would give as values by a median 3%, and one in ten by over 14%, and it reversed the order's stability against small turns in 9 of the metals.", "The remaining notes are on the crystal's structure and ground state.", "Another structure of this formula, one from OQMD in space group Immm, lies 14 meV per atom below the crystal."]}, "run_times": {"this_property": ["r²SCAN single point (10 atoms, 90 k-points, spin-polarised, light settings): 11 s on 4 vCPUs (Intel Xeon).", "r²SCAN single point with exchange couplings (10 atoms, 500 k-points, spin-polarised): 9.7 min on 8 vCPUs (Intel Xeon).", "UppASD, classical Heisenberg Monte Carlo temperature scan with the model's ground state (4 spins and 2,826 couplings per cell, supercells of some thousands of spins): 12 min on 4 vCPUs (AMD EPYC).", "Together these used 2.1 vCPU-hours."]}}